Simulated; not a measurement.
{"formula": "Fe2NiIr", "space_group": "I4/mmm", "property": "relaxed structure and formation energy", "method": {"name": "r²SCAN", "program": "dft", "known_error": "On magnetic metals in our tests, it missed measured formation enthalpies by 0.08 eV per atom and volumes by 2% on average. Its competing phases and elements may have used any of our builds. Put on one zero, their energies agreed within 0.13 meV per atom in nine of ten, but about one magnetic run in fifty ended in another state."}, "notes": ["A learned potential took the relaxation's first steps, and DFT finished it. No distortion of lower symmetry was looked for, except any that an order of spins or orbitals brings, so the crystal may be unstable against one.", "The values with spin–orbit coupling rest on a further run, with no atom moved and the spins started along c. All the others leave it out.", "The hull is built from a list of measured and predicted phases of these elements, in the same method. Most of those were relaxed by a learned potential and then loosely by DFT, which in a few left the potential's cell as it was.", "In our tests the cohesive energies of 22 transition metals missed by 0.4 eV per atom on average, and a compound carries its elements' errors in proportion.", "The states at the Fermi level are averaged over about 0.1 eV.", "The formation energy is relative to ferromagnetic bcc Fe, ferromagnetic fcc Ni and fcc Ir.", "Our list of phases has no other structure of this formula, so none was compared.", "r²SCAN puts the magnetic metals Cr, Fe and Co too low in energy beside many of their compounds, so one that has been made can seem unstable, most of all where that element is among its competing phases. In our tests, the formation energies of CoSb, Co₂P, Zr₂Co, HfCo₂, FeGe, FeSi and Cr₃Si lay about 0.1 to 0.2 eV per atom above measured ones, but those of Pt's alloys with Cr or Fe (CrPt₃, FePt, FePt₃ and Fe₃Pt) lay about as far below.", "r²SCAN can give a metal moments that are too large, or that the real one lacks, and can choose the wrong order."], "caution": "Some of these results are doubtful; see the notes after them.", "values": {"formation_energy_eV_per_atom": -0.108, "energy_above_hull_meV_per_atom": 57, "cohesive_energy_eV_per_atom": 5.38, "band_gap_eV": 0.0, "states_at_fermi_level_per_eV_per_atom": 0.6, "unenhanced_sommerfeld_coefficient_mJ_per_K2_per_mol_of_atoms": 1.4, "density_g_per_cm3": 12.22, "volume_Å3_per_atom": 12.32, "magnetic_order": "antiferromagnetic", "kind_of_order_is_decided_in_this_method": true, "net_moment_μB_per_formula_unit": 0.0, "formation_energy_with_spin_orbit_eV_per_atom": -0.106, "band_gap_with_spin_orbit_eV": 0.0, "states_at_fermi_level_with_spin_orbit_per_eV_per_atom": 0.6, "dimensions_of_bonding": 3, "is_polar": false, "nearest_neighbours_Å": {"Fe–Ir": 2.56, "Fe–Ni": 2.56}, "neighbours": {"Fe": "4 Ni at 2.56 Å, 4 Ir at 2.56 Å and 4 Fe at 2.67 Å [cuboctahedron]", "Ni": "8 Fe at 2.56 Å and 4 Ir at 2.67 Å [cuboctahedron]", "Ir": "8 Fe at 2.56 Å and 4 Ni at 2.67 Å [cuboctahedron]"}, "shortest_distances_of_other_pairs_Å": {"Ni–Ni": 3.77, "Ir–Ir": 3.77}, "lowest_mixture_of_other_formulas": [{"formula": "FeIr", "space_group": "Pm-3m", "share_of_atoms": 0.333, "formation_energy_eV_per_atom": -0.2, "structure_is_by_analogy": true}, {"formula": "Fe3Ir", "space_group": "P4/mmm", "share_of_atoms": 0.333, "formation_energy_eV_per_atom": -0.164, "structure_is_by_analogy": true}, {"formula": "FeNi3", "space_group": "Pm-3m", "share_of_atoms": 0.333, "formation_energy_eV_per_atom": -0.13, "structure_is_from": "the Materials Project"}], "energy_above_that_mixture_meV_per_atom": 57}, "structure": {"cell": {"a": 3.77, "c": 6.936}, "sites": [["Fe", "4d", 0, 0.5, 0.25], ["Ni", "2a", 0, 0, 0], ["Ir", "2b", 0, 0, 0.5]], "relaxed_in": "r²SCAN", "before_relaxation": {"source": "a calculated one from the Alexandria database", "space_group": "I4/mmm", "cell": {"a": 3.669, "c": 7.283}, "sites": [["Fe", "4d", 0, 0.5, 0.25], ["Ni", "2a", 0, 0, 0], ["Ir", "2b", 0, 0, 0.5]]}}, "notes_on_the_results": {"notes": ["Against the structure on which the magnetic orders were first compared, the lowest one's relaxation strains the crystal by up to 2.6%."]}, "run_times": {"relaxation_and_ground_state": ["The learned potential PET-OMat, first guess at the structure, which DFT may not use (4 atoms): 10 s on 4 vCPUs (AMD EPYC).", "r²SCAN single point, 11 runs: from 8 s (4 atoms, 200 k-points, spin-polarised) to 32 s (8 atoms, 432 k-points, spin-polarised, light settings) on 4 vCPUs, summing to 2.8 min.", "r²SCAN single point, 4 runs (spin-polarised): from 14 s to 47 s (both of those: 8 atoms, 500 k-points, light settings) on 16 vCPUs (Intel Xeon), summing to 2.0 min.", "r²SCAN relaxation, 3 runs (4 atoms, 800 k-points, spin-polarised): from 18 s (2 steps) to 39 s (6 steps) on 4 vCPUs (Intel Xeon), summing to 95 s.", "r²SCAN relaxation, 6 runs (spin-polarised): from 12 s (4 atoms, 4,500 k-points, 5 steps) to 70 s (8 atoms, 2,304 k-points, 6 steps) on 16 vCPUs, summing to 3.9 min.", "r²SCAN single point with band energies (4 atoms, 4,608 k-points, bands at 392 k-points, spin-polarised): 22 s on 16 vCPUs (Intel Xeon).", "r²SCAN single point with density of states (4 atoms, 15×15×15 k-mesh, spin-polarised): 18 s on 16 vCPUs (Intel Xeon).", "r²SCAN+SOC single point with density of states (4 atoms, 15×15×15 k-mesh): 42 s on 16 vCPUs (Intel Xeon).", "Together these used 2.2 vCPU-hours."]}}